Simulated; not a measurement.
{"formula": "MgInMoF6", "space_group": "P-31c", "property": "refractive index and optical absorption", "method": {"name": "r²SCAN+U by independent particles, moved to HSE06's gap, without excitons, local fields, phonons or spin–orbit coupling", "program": "dft", "known_error": "We have no test on magnets, and in our tests on 54 other crystals with direct gaps over 1.2 eV, it missed the refractive index measured below the gap by 3% on average."}, "notes": ["In a magnet one shift for all transitions is crude, and those within an ion's own shell, which colour many such crystals, are missing.", "Spin–orbit coupling, which is left out, may change the gap and this spectrum.", "The onsets share the error of HSE06's gap. In our one test on a magnet of a 4d or 5d metal HSE06's gap was about 2 eV wider than the measured one, and in 44 magnetic insulators of 3d metals it missed by 0.7 eV on average.", "The remaining notes are on the crystal's structure and ground state.", "The gap in r²SCAN+U may be too narrow, but a U on Mo or W can also open a gap in a crystal that is really a metal.", "r²SCAN+U can choose the wrong magnetic order, or give one to a crystal that really has none."], "caution": "The crystal's structure or ground state is in some doubt; see the notes after the results.", "values": {"refractive_index_at_long_wavelengths": 1.63, "electronic_permittivity": 2.67, "refractive_index_at_589_nm": 1.67, "refractive_index_at_589_nm_by_polarisation": {"across c": 1.68, "along c": 1.65}, "birefringence_at_long_wavelengths": 0.027, "birefringence_at_589_nm": 0.036, "abbe_number": 22, "onset_of_direct_absorption_at_1_per_μm_eV": 4.15, "onset_above_band_gap_eV": 0.15, "onset_of_direct_absorption_at_10_per_μm_eV": 4.73, "direct_absorption_at_589_nm_per_μm": 0, "efficiency_of_an_ideal_solar_cell_0.5_μm_thick_by_direct_absorption_percent": 0.0}, "structure": {"cell": {"a": 5.454, "c": 11.801}, "sites": [["Mg", "2c", "1/3", "2/3", 0.25], ["In", "2b", 0, 0, 0], ["Mo", "2d", "2/3", "1/3", 0.25], ["F", "12i", 0.0101, 0.3722, 0.1595]], "relaxed_in": "r²SCAN+U (U = 2.7 eV on Mo)", "starting_structure": "a calculated one from the Alexandria database"}, "ground_state": {"method": "r²SCAN+U", "program": "dft", "energy_above_hull_meV_per_atom": 72, "magnetic_order": "ferromagnetic", "kind_of_order_is_decided_in_this_method": false}, "notes_on_the_results": {"notes": ["Every transition is moved up by 0.24 eV, which makes the least direct gap 4.13 eV, as in HSE06. The band gap in HSE06 is 4.00 eV, and without phonons nothing is absorbed between the two.", "The transition across r²SCAN+U's least direct gap, at M, is weak: its Kane energy 2|p|²/m is 0.81 eV, as a mean over polarisations (1.2 across c and 0.00 along c). The first transition at that point whose mean Kane energy is 1 eV or more lies 0.58 eV higher.", "Some polarisation reaches 1 per μm at 4.13 eV, and at 4.43 eV all of them do, a spread of 0.29 eV. By axis, it is first reached at 4.13 eV across c and 4.43 eV along c.", "Up to 11 eV, the mean ε₂, smoothed, has 5 peaks, of which the lowest in energy and the most prominent are 2.7 at 5.3 eV, 2.7 at 6.5 eV, 2.9 at 9.1 eV and 2.4 at 10.0 eV.", "The remaining notes are on the crystal's structure and ground state.", "The lowest calculated mixture of competing phases rests on the fitted energy of Mo, with which that metal's compounds are usually off by 0.1 eV for each of its atoms, and seldom by over 0.3. Alloys and other metal-rich compounds of Mo are left out in r²SCAN+U, and one of them might lower the mixture.", "The magnetic order is undecided, since the lowest states are too close to rank with confidence.", "The gap depends on the order: in r²SCAN+U and on the same k-points, another state, with opposed spins and no net moment, has a gap that is 0.20 eV wider."]}, "run_times": {"this_property": ["HSE06 single point with band energies (18 atoms, 32 k-points, bands at 2 k-points, spin-polarised): 43 s on 16 vCPUs (AMD EPYC).", "PBEsol+U single point (18 atoms, 12 k-points, spin-polarised): 8 s on 4 vCPUs (AMD EPYC).", "HSE06 single point (18 atoms, 32 k-points, spin-polarised): 57 s on 16 vCPUs (AMD EPYC).", "r²SCAN+U single point with independent-particle optics, 2 runs (18 atoms, 150 k-points, spin-polarised): 25 s (1 k-point for the optics, 44 empty bands) and 5.0 min (72 empty bands) on 16 vCPUs (AMD EPYC).", "Together these used 1.9 vCPU-hours."]}}